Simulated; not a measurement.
{"formula": "La2MgTiO6", "space_group": "P2_1/c", "property": "relaxed structure and ground state", "method": {"name": "vdW-DF-cx", "program": "VASP 6.6.1", "in_general": "The crystal is relaxed with density functional theory in VASP, a plane-wave PAW code, using vdW-DF-cx, a nonlocal van der Waals functional, with spin. DFT starts from a learned potential's guess (PET-MAD or PET-OMat) where that lies near the starting structure, and from the starting structure too where the guess goes far. A few collinear magnetic orders are tried wherever a moment survives, and the relaxation keeps the starting symmetry unless such an order lowers it. All this is at 0 K, for perfectly ordered crystals, without zero-point energy, spin–orbit coupling or a Hubbard U. VASP gives the energies, forces and stresses, and our own optimiser moves the atoms and the cell, with the stress corrected for the finite cutoff."}, "structure": {"cell": {"a": 5.541, "b": 5.577, "c": 9.589, "beta": 125.2}, "sites": [["La", "4e", 0.2563, 0.0346, 0.7494], ["Mg", "2a", 0, 0, 0], ["Ti", "2d", 0.5, 0, 0.5], ["O", "4e", 0.1778, 0.0184, 0.2568], ["O", "4e", 0.2616, 0.7061, 0.0411], ["O", "4e", 0.3376, 0.2187, 0.043]], "relaxed_in": "vdW-DF-cx", "starting_structure": "a measured one from the Crystallography Open Database", "before_relaxation": {"space_group": "P2_1/c", "cell": {"a": 5.547, "b": 5.562, "c": 9.603, "beta": 125.24}, "sites": [["La", "4e", 0.2562, 0.0296, 0.7504], ["Mg", "2a", 0, 0, 0], ["Ti", "2d", 0.5, 0, 0.5], ["O", "4e", 0.1819, 0.0136, 0.2556], ["O", "4e", 0.2623, 0.7013, 0.0328], ["O", "4e", 0.3345, 0.2379, 0.0552]]}}, "values": {"volume_Å3_per_atom": 12.11, "density_g_per_cm3": 6.12, "formation_energy_eV_per_atom": -3.433, "band_gap_eV": 3.25, "least_direct_gap_eV": 3.25, "magnetic_order": "none"}, "measured": ["Measured at an unlisted temperature: a = 5.547 Å, b = 5.562 Å, c = 9.603 Å and β = 125.24° (Lee et al., Journal of Materials Science. Letters 19, 131, 2000; COD 1521493). The relaxed volume is 0.1% larger. In the measured cell, the relaxed fractional coordinates put every atom within 0.17 Å of its measured place."], "notes_on_the_results": {"notes": ["Relaxed La₂MgTiO₆: space group P2_1/c, 20 atoms in the primitive cell, 12.11 Å³ per atom, 6.12 g/cm³", "Neighbours: La has 10 O (8 at 2.39 to 2.78 and 2 at 3.12 to 3.18 Å) [2 more O at 3.33 to 3.34 Å]. Mg has 6 O (2 at 2.06 and 4 at 2.07 Å) [MgO₆ octahedron]. Ti has 6 O (4 at 1.96 and 2 at 1.97 Å) [TiO₆ octahedron]. O1 has 1 Ti at 1.96 Å, 1 Mg at 2.06 Å and 4 La (2 at 2.39 to 2.54 and 2 at 3.12 to 3.18 Å). O2 has 1 Ti at 1.96 Å, 1 Mg at 2.07 Å and 3 La (1 at 2.42, 1 at 2.66 and 1 at 2.77 Å). O3 has 1 Ti at 1.97 Å, 1 Mg at 2.07 Å and 3 La (1 at 2.42, 1 at 2.65 and 1 at 2.78 Å). The shortest La–Mg distance is 3.25 Å, La–Ti 3.25 Å, La–La 3.88 Å and Mg–Ti 3.92 Å.", "Formation energy: −3.433 eV per atom, from double hcp La (space group P6_3/mmc), hcp Mg (space group P6_3/mmc), ω-Ti (space group P6/mmm; vdW-DF-cx puts this form 14 meV per atom lower than hcp Ti) and O₂ molecules.", "Magnetism: no moments survive from a start with parallel spins.", "Band gap (vdW-DF-cx): 3.25 eV, direct, at Γ."]}, "run_times": {"this_calculation": ["VASP, vdW-DF-cx single point, 2 runs (20 atoms): 5.7 min (90 k-points) and 8.0 min (24 k-points, spin-polarised, light settings) on 32 vCPUs (AMD EPYC).", "The learned potential PET-OMat, finite-difference Hessian to precondition DFT's relaxation (20 atoms): 12 s on 4 vCPUs (AMD EPYC).", "VASP, vdW-DF-cx relaxation (20 atoms, 24 k-points, 3 steps): 3.4 min on 32 vCPUs (Intel Xeon).", "VASP, vdW-DF-cx single point with band energies (20 atoms, 36 k-points, bands at 106 k-points): 14 min on 32 vCPUs (AMD EPYC).", "Together these used 17 vCPU-hours."]}}